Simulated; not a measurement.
{"formula": "KLi2CuF8", "space_group": "P-1", "property": "relaxed structure and formation energy", "method": {"name": "r²SCAN", "program": "dft", "known_error": "On oxides and halides in our tests, it missed measured formation enthalpies by 0.07 eV per atom and volumes by 1% on average. Its competing phases and elements may have used any of our builds. Put on one zero, their energies agreed within 0.13 meV per atom in nine of ten, but about one magnetic run in fifty ended in another state."}, "notes": ["The hull is built from a list of measured and predicted phases of these elements, in the same method. Most of those were relaxed by a learned potential and then loosely by DFT, which in a few left the potential's cell as it was.", "In our tests the cohesive energies of 22 transition metals missed by 0.4 eV per atom on average, and a compound carries its elements' errors in proportion.", "A label such as F1 counts that element's sites, in the structure's order.", "The formation energy is relative to bcc K, bcc Li, fcc Cu and F₂ molecules.", "Our list of phases has no other structure of this formula, so none was compared.", "Its gap is called direct or indirect in the zone of the magnetic cell, which is twice as large as the crystal's primitive cell and folds its bands.", "r²SCAN can choose the wrong magnetic order, or give one to a crystal that really has none."], "caution": "Some of these results are doubtful; see the notes after them.", "values": {"formation_energy_eV_per_atom": -2.123, "energy_above_hull_meV_per_atom": 65, "cohesive_energy_eV_per_atom": 3.37, "band_gap_eV": 0.49, "gap_is_direct": true, "least_direct_gap_eV": 0.49, "density_g_per_cm3": 3.05, "volume_Å3_per_atom": 12.17, "magnetic_order": "antiferromagnetic", "kind_of_order_is_decided_in_this_method": true, "net_moment_μB_per_formula_unit": 0.0, "dimensions_of_bonding": 3, "is_polar": false, "nearest_neighbours_Å": {"Cu–F": 1.77, "Li–F": 1.89, "K–F": 2.74}, "neighbours": {"K": "12 F at 2.74 to 3.14 Å [distorted KF₁₂ cuboctahedron; 2 more F at 3.66 Å]", "Li": "6 F at 1.89 to 2.23 Å [LiF₆ octahedron, uneven bonds, angles 72 to 113°]", "Cu": "6 F (2 at 1.77, 2 at 1.79 and 2 at 1.90 Å) [CuF₆ octahedron, angles 86 to 94°]", "F1 and F3": "1 Cu at 1.79 to 1.90 Å, 2 Li at 1.96 to 2.23 Å and 1 K at 2.76 to 3.05 Å", "F2": "1 Cu at 1.77 Å, 1 Li at 1.99 Å and 2 K at 2.80 and 3.14 Å", "F4": "1 Li at 1.89 Å and 2 K at 2.74 and 3.10 Å"}, "shortest_distances_of_other_pairs_Å": {"Li–Cu": 2.91, "Li–Li": 2.92, "K–Cu": 3.46, "K–Li": 3.48}, "lowest_mixture_of_other_formulas": [{"formula": "Li3CuF6", "space_group": "R3", "share_of_atoms": 0.417, "formation_energy_eV_per_atom": -2.603, "structure_is_from": "our own calculations"}, {"formula": "K2LiCuF6", "space_group": "Fm-3m", "share_of_atoms": 0.417, "formation_energy_eV_per_atom": -2.63, "structure_is_from": "the Materials Project"}, {"formula": "F2", "space_group": "C2/c", "share_of_atoms": 0.167, "formation_energy_eV_per_atom": -0.048, "structure_is_from": "the Materials Project"}], "energy_above_that_mixture_meV_per_atom": 65}, "structure": {"cell": {"a": 4.791, "b": 4.901, "c": 6.919, "alpha": 86.4, "beta": 66.35, "gamma": 78.86}, "sites": [["K", "1a", 0, 0, 0], ["Li", "2i", 0.6308, 0.5491, 0.6492], ["Cu", "1b", 0, 0, 0.5], ["F", "2i", 0.0303, 0.2833, 0.6371], ["F", "2i", 0.2804, 0.1072, 0.2653], ["F", "2i", 0.3137, 0.7479, 0.5551], ["F", "2i", 0.365, 0.4816, 0.9276]], "relaxed_in": "r²SCAN", "before_relaxation": {"source": "a calculated one from the Alexandria database", "space_group": "P-1", "cell": {"a": 4.67, "b": 4.692, "c": 7.451, "alpha": 89.99, "beta": 85.4, "gamma": 88.72}, "sites": [["K", "1a", 0, 0, 0], ["Li", "2i", 0.4989, 0.526, 0.6831], ["Cu", "1b", 0, 0, 0.5], ["F", "2i", 0.186, 0.1787, 0.669], ["F", "2i", 0.2221, 0.1692, 0.3065], ["F", "2i", 0.2727, 0.694, 0.4996], ["F", "2i", 0.3324, 0.5044, 0.9288]]}}, "notes_on_the_results": {"notes": ["DFT reaches this structure both by itself and after a learned potential has taken the relaxation's first steps. No distortion of lower symmetry was looked for, except any that an order of spins or orbitals brings, so the crystal may be unstable against one.", "The crystal's relaxation moved far from the starting structure.", "Through its 6 F, Li shares edges with 2 Li and 2 Cu, and a corner with 1 Cu. Through its 6 F, Cu shares edges with 4 Li, and corners with 2 Li. That count leaves out K.", "Without a U, the gap in r²SCAN of a compound with moments on an open d shell can be several times too narrow."]}, "run_times": {"relaxation_and_ground_state": ["The learned potential PET-MAD, first guess at the structure, which DFT may not use (12 atoms): 14 s on 4 vCPUs (AMD EPYC).", "r²SCAN single point, 3 runs (12 atoms): from 13 s (90 k-points, light settings) to 30 s (60 k-points, spin-polarised) on 4 vCPUs (Intel Xeon), summing to 69 s.", "r²SCAN single point, 20 runs (spin-polarised): from 4 s (12 atoms, 96 k-points, light settings) to 41 s (24 atoms, 48 k-points, light settings) on 16 vCPUs, summing to 5.3 min.", "r²SCAN relaxation, unconverged (12 atoms, 280 k-points, spin-polarised, 30 steps): 3.5 min on 16 vCPUs (Intel Xeon).", "r²SCAN relaxation, 3 runs (12 atoms, spin-polarised): from 12 s (75 k-points, 2 steps) to 32 s (60 k-points, 16 steps) on 16 vCPUs (Intel Xeon), summing to 68 s.", "r²SCAN single point with band energies, 2 runs (24 atoms, 150 k-points, spin-polarised): 22 s (bands at 34 k-points) and 3.5 min (bands at 247 k-points) on 16 vCPUs.", "Together these used 3.8 vCPU-hours."]}}